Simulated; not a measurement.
{"formula": "Sn3SeS3", "space_group": "P2_1/m", "property": "orbital make-up of the electronic states", "method": {"name": "r²SCAN+rVV10, with Löwdin's projections of the states", "program": "our DFT code", "known_error": "In our tests on 61 crystals, our DFT code and VASP agreed within 0.05 eV on a centre and 1 point on a share nine times in ten, but another choice of orbitals often changes a share by 10 to 60% of itself, and typically moves a centre by 0.1 eV, or by 0.3 for an early metal's d and 0.7 for a metal's p."}, "notes": ["Our DFT code projects the states on free atoms' orbitals, made orthogonal by Löwdin's method, and our own script averages over energy, so counts and shares are approximate.", "A shell's centre is the mean energy of the middle 80% of its filled states, over all its element's atoms, and its marks are the means around their 10% and 90% points. Its count includes its share of the bonds, so a formally empty shell has one too.", "Energies are from the Fermi level, and states are counted down to −17 eV. A shell may have gaps between its marks, so its centre is a mean and needn't be a level. Weight in a distant band can pull a mark far out, and the centre too.", "Densities of states are of both spins, and are converged to about 5%, except beside narrow peaks and in dips. Those at the Fermi level are averaged over about 0.1 eV, so beside a steep edge they take in its tail.", "The rest of the states lies in shells that aren't named, such as most elements' outer s, or in no orbital, as between the atoms.", "These states are calculated without spin–orbit coupling, which would split Se 4p and Sn 5p."], "caution": "The crystal's structure or ground state is in some doubt; see the notes after the results.", "values": {"filled_shells": {"Sn 5s": {"electrons_per_atom": 1.6, "centre_eV": -6.74, "lower_mark_eV": -11.7, "upper_mark_eV": -1.4}, "Sn 5p": {"electrons_per_atom": 1.9, "centre_eV": null, "lower_mark_eV": null, "upper_mark_eV": -1.8}, "Se 4p": {"electrons_per_atom": 4.5, "centre_eV": -3.32, "lower_mark_eV": -6.9, "upper_mark_eV": -1.4}, "S 3p": {"electrons_per_atom": 4.6, "centre_eV": -3.45, "lower_mark_eV": -6.8, "upper_mark_eV": -1.6}}, "states_at_the_fermi_level_per_eV_per_atom": 0.022, "mean_states_per_eV_per_atom_in_ranges_from_the_fermi_level": {"−1.5 to 0 eV": 0.25, "−0.3 to 0 eV": 0.03, "0 to 0.3 eV": 0.13, "0 to 1.5 eV": 0.21}, "shares_at_the_fermi_level_percent": {"S 3p": 39, "Sn 5s": 34, "Sn 5p": 13, "Se 4p": 9, "the rest": 6}, "states_at_the_fermi_level_per_eV_per_atom_of_its_element": {"Sn 5s": 0.017, "Sn 5p": 0.006, "Se 4p": 0.014, "S 3p": 0.02}}, "structure": {"cell": {"a": 9.142, "b": 3.786, "c": 10.773, "beta": 101.72}, "sites": [["Sn", "2e", 0.0626, 0.25, 0.139], ["Sn", "2e", 0.6537, 0.25, 0.6153], ["Sn", "2e", 0.6344, 0.25, 0.1332], ["Se", "2e", 0.7164, 0.25, 0.8657], ["S", "2e", 0.1806, 0.25, 0.7977], ["S", "2e", 0.1585, 0.25, 0.3907], ["S", "2e", 0.5499, 0.25, 0.3775]], "relaxed_in": "r²SCAN+rVV10", "starting_structure": "a calculated one from the Alexandria database"}, "ground_state": {"method": "r²SCAN+rVV10", "program": "our DFT code", "energy_above_hull_meV_per_atom": 84, "magnetic_order": "none"}, "notes_on_the_results": {"notes": ["Part of Sn 5p lies far down, among the s bands, which pull its lower mark down to −13.8 eV, and can pull its centre too, which comes out at −5.47 eV, so neither is given as a value.", "Within 1.5 eV of the Fermi level the density of states, per eV and atom and averaged over about 0.1 eV, is highest (0.51) at −1.40 eV. Within 1.5 eV of the Fermi level it is lowest (0.016) at +1.15 eV.", "The remaining notes are on the crystal's structure and ground state.", "The crystal's relaxation moved far from the starting structure.", "The ground state's bands, in r²SCAN+rVV10, touch or overlap only slightly, and that functional can close a real gap."]}, "run_times": {"this_property": ["Our DFT code, r²SCAN+rVV10 single point with density of states (14 atoms, 144 k-points, 952-point k-mesh for the density of states): 55 s on 16 vCPUs (AMD EPYC)."]}}